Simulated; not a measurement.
{"formula": "Na3PbIn3O8", "space_group": "R-3m", "property": "refractive index and optical absorption", "method": {"name": "r²SCAN by independent particles, moved to HSE06's gap, without excitons, local fields, phonons or spin–orbit coupling", "program": "dft", "known_error": "In our tests on 54 crystals with direct gaps over 1.2 eV, it missed the refractive index measured below the gap by 3% on average, while Abbe numbers were about a quarter too high, and absorption near the edge was often only half the measured."}, "notes": ["If p, d or f levels of Pb form a band edge, spin–orbit coupling mixes them, which can brighten a weak or forbidden transition, though not one that parity forbids.", "The onsets share the error of HSE06's gap. In our tests on 31 oxides and halides of Zn, Cd, Ga, In, Ge, Sn or Sb, HSE06's gap was nearly always narrower than the measured one, by 0.55 eV on average.", "The remaining notes are on the crystal's structure and ground state.", "The gap of an oxide of Zn, Cd, In or tetravalent Sn in r²SCAN is often half the real one."], "values": {"refractive_index_at_long_wavelengths": 1.9, "electronic_permittivity": 3.62, "refractive_index_at_589_nm": 1.96, "refractive_index_at_589_nm_by_polarisation": {"across c": 1.99, "along c": 1.88}, "birefringence_at_long_wavelengths": 0.104, "birefringence_at_589_nm": 0.111, "abbe_number": 22, "onset_of_direct_absorption_at_1_per_μm_eV": 3.61, "onset_above_band_gap_eV": 0.58, "onset_of_direct_absorption_at_10_per_μm_eV": 4.1, "direct_absorption_at_589_nm_per_μm": 0, "efficiency_of_an_ideal_solar_cell_0.5_μm_thick_by_direct_absorption_percent": 1.0}, "structure": {"cell": {"a": 6.518, "c": 16.522}, "sites": [["Na", "9d", 0.5, 0, 0.5], ["Pb", "3a", 0, 0, 0], ["In", "9e", 0.5, 0, 0], ["O", "6c", 0, 0, 0.2637], ["O", "18h", 0.1643, 0.8357, 0.0692]], "relaxed_in": "r²SCAN", "starting_structure": "a calculated one from the Alexandria database"}, "ground_state": {"method": "r²SCAN", "program": "dft", "energy_above_hull_meV_per_atom": 36, "magnetic_order": "none"}, "notes_on_the_results": {"notes": ["Every transition is moved up by 0.86 eV, which makes the least direct gap 3.03 eV, as in HSE06. That is also its band gap.", "The transition across r²SCAN's least direct gap, at Γ, is forbidden or nearly so: its Kane energy 2|p|²/m is under 0.01 eV. The first transition at that point whose mean Kane energy is 1 eV or more lies 0.57 eV higher.", "Direct absorption that is under 1 per μm, but can still matter in a thick piece, begins at the least direct gap of 3.03 eV.", "The polarisations' onsets lie close together: their spread, from where one reaches 1 per μm to where all do, is 0.06 eV.", "Up to 10 eV, the mean ε₂, smoothed by 0.1 eV, has peaks of 2.4 at 5.2 eV, 2.1 at 6.5 eV, 3.9 at 7.5 eV and 4.7 at 9.5 eV.", "Sunlight (AM1.5G) offers 1.7 mA/cm² above the band gap of 3.03 eV, of which a film 500 nm thick on a mirror, with no reflection at its front, absorbs 0.4. With only the radiative loss of a perfect absorber with that gap, a film's efficiency would be 1.0%."]}, "run_times": {"this_property": ["HSE06 single point (15 atoms, 4×4×4 k-mesh): 20 s on 16 vCPUs (Intel Xeon).", "r²SCAN single point with independent-particle optics (15 atoms, 108 k-points, 109 bands, k·p interpolation between the k-points): 53 s on 4 vCPUs (Intel Xeon).", "r²SCAN single point with independent-particle optics (15 atoms, 108 k-points, 1 k-point for the optics, 22 empty bands): 22 s on 4 vCPUs (Intel Xeon).", "Together these used 10 vCPU-minutes."]}}